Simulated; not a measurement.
{"formula": "Sr2AlHO3", "space_group": "I4mm", "property": "relaxed structure and formation energy", "method": {"name": "r²SCAN", "program": "dft", "known_error": "On oxides and halides in our tests, it missed measured formation enthalpies by 0.07 eV per atom and volumes by 1% on average. Its competing phases and elements may have used any of our builds. Put on one zero, their energies agreed within 0.13 meV per atom in nine of ten, but about one magnetic run in fifty ended in another state."}, "notes": ["A learned potential took the relaxation's first steps, and DFT finished it. No distortion of lower symmetry was looked for, except any that an order of spins or orbitals brings, so the crystal may be unstable against one.", "The hull is built from a list of measured and predicted phases of these elements, in the same method. Most of those were relaxed by a learned potential and then loosely by DFT, which in a few left the potential's cell as it was.", "A label such as Sr1 counts that element's sites, in the structure's order.", "The formation energy is relative to fcc Sr (ferromagnetic in r²SCAN, unlike the real metal; the moments lower that metal by about 8 meV per Sr atom), fcc Al, O₂ molecules and H₂ molecules.", "Our list of phases has no other structure of this formula, so none was compared.", "The gap in r²SCAN is typically 20 to 30% too narrow, by our tests."], "structure": {"cell": {"a": 3.754, "c": 12.841}, "sites": [["Sr", "2a", 0, 0, 0], ["Sr", "2a", 0, 0, 0.2744], ["Al", "2a", 0, 0, 0.621], ["O", "2a", 0, 0, 0.4766], ["O", "4b", 0, 0.5, 0.1426], ["H", "2a", 0, 0, 0.8062]], "relaxed_in": "r²SCAN", "before_relaxation": {"source": "a calculated one, made by putting other elements into a structure from the Materials Project or the Crystallography Open Database and relaxing it with the learned potential PET-OMat", "space_group": "I4mm", "cell": {"a": 3.79, "c": 12.901}, "sites": [["Sr", "2a", 0, 0, 0], ["Sr", "2a", 0, 0, 0.2747], ["Al", "2a", 0, 0, 0.6218], ["O", "2a", 0, 0, 0.4766], ["O", "4b", 0, 0.5, 0.1433], ["H", "2a", 0, 0, 0.8054]]}}, "values": {"formation_energy_eV_per_atom": -2.662, "energy_above_hull_meV_per_atom": 20, "cohesive_energy_eV_per_atom": 5.24, "band_gap_eV": 4.29, "gap_is_direct": false, "least_direct_gap_eV": 4.92, "density_g_per_cm3": 4.61, "volume_Å3_per_atom": 12.93, "magnetic_order": "none", "dimensions_of_bonding": 3, "is_polar": true, "nearest_neighbours_Å": {"Al–O": 1.85, "Al–H": 2.38, "Sr–H": 2.49, "Sr–O": 2.53}, "neighbours": {"Sr1": "1 H at 2.49 Å and 8 O (4 at 2.62 and 4 at 2.67 Å)", "Sr2": "5 O (4 at 2.53 and 1 at 2.60 Å) and 4 H at 2.69 Å", "Al": "5 O (1 at 1.85 and 4 at 1.90 Å) and 1 H at 2.38 Å [AlO₅ square pyramid]", "O1": "1 Al at 1.85 Å and 5 Sr (1 at 2.60 and 4 at 2.67 Å)", "O2": "2 Al at 1.90 Å (163° apart) and 4 Sr (2 at 2.53 and 2 at 2.62 Å)", "H": "1 Al at 2.38 Å and 5 Sr (1 at 2.49 and 4 at 2.69 Å)"}, "shortest_distances_of_other_pairs_Å": {"Sr–Al": 3.08, "Sr–Sr": 3.52, "Al–Al": 3.75}, "lowest_mixture_of_other_formulas": [{"formula": "Sr3AlHO4", "space_group": "I4/mcm", "share_of_atoms": 0.536, "formation_energy_eV_per_atom": -2.76, "structure_is_from": "OQMD"}, {"formula": "Sr6Al7HO16", "space_group": "I-42d", "share_of_atoms": 0.357, "formation_energy_eV_per_atom": -3.168, "structure_is_by_analogy": true}, {"formula": "SrH2", "space_group": "Pnma", "share_of_atoms": 0.107, "formation_energy_eV_per_atom": -0.661, "structure_is_from": "the Materials Project"}], "energy_above_that_mixture_meV_per_atom": 20}, "notes_on_the_results": {"notes": ["Through its 8 O and 1 H, Sr1 shares faces with 5 Sr and 4 Al, edges with 4 Sr, and corners with 8 Sr and 1 Al. Through its 5 O and 4 H, Sr2 shares faces with 5 Sr and 4 Al, edges with 4 Sr, and corners with 8 Sr and 1 Al. Through its 5 O and 1 H, Al shares faces with 8 Sr, and corners with 2 Sr and 4 Al (Al–O–Al 163°).", "No moments survive from a start with parallel spins.", "The band gap is indirect, from the zone-boundary point k = (0.5, 0.5, 0.5) to the zone-boundary point k = (0.5, 0, 0.5). The least direct gap lies at the zone-boundary point k = (0.5, 0.5, 0). Here k is in the reciprocal axes of the conventional cell."]}, "run_times": {"relaxation_and_ground_state": ["The learned potential PET-MAD, first guess at the structure, which DFT may not use (7 atoms): 8 s on 4 vCPUs (AMD EPYC).", "r²SCAN single point, 2 runs (7 atoms): 4 s (100 k-points, spin-polarised) and 8 s (400 k-points) on 4 vCPUs (AMD EPYC).", "r²SCAN relaxation (7 atoms, 100 k-points, 6 steps): 12 s on 4 vCPUs (AMD EPYC).", "r²SCAN single point with band energies, 2 runs (7 atoms, 100 k-points): 4 s (bands at 12 k-points) and 5 s (bands at 66 k-points) on 4 vCPUs (Intel Xeon 6975P-C).", "Together these used 2.7 vCPU-minutes."]}}